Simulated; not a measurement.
{"formula": "C14H28CoN2O12", "space_group": "P-1", "property": "magnetic ordering temperature, exchange couplings and magnons", "method": {"name": "r²SCAN+U+rVV10 (U = 2.3 eV on Co) fit to collinear orders' energies, with a classical Monte Carlo", "program": "The DFT code and UppASD 6.0.2", "known_error": "On oxides and fluorides with a U it was mostly too low, and came within a quarter of the measured ordering temperature for 7 of 9 in our first test but only 1 of 11 in a second, where it gave 0.1 to 2 times the measured one, and it was far too high for a ferromagnetic iodide."}, "notes": ["These values belong to the calculated collinear order, which may well not be the real one, and another order would have others.", "The couplings are from the energies of collinear orders, with the relaxed crystal held. 14 runs were made, in cells of up to 114 atoms. The k-meshes have 12 to 16 points.", "The remaining notes are on the crystal's structure and ground state.", "In our tests on oxides, the gap in r²SCAN with a U missed measured ones by 0.5 eV on average, and was about as often too wide as too narrow.", "r²SCAN+U+rVV10 can choose the wrong magnetic order, or give one to a crystal that really has none."], "caution": "The crystal's structure or ground state is in some doubt; see the notes after the results.", "structure": {"cell": {"a": 6.895, "b": 7.242, "c": 11.444, "alpha": 82.96, "beta": 79.89, "gamma": 60.25}, "sites": [["N", "2i", 0.2194, 0.7259, 0.5656], ["H", "2i", 0.0232, 0.2743, 0.5167], ["H", "2i", 0.0577, 0.4643, 0.7467], ["H", "2i", 0.1011, 0.6546, 0.6915], ["H", "2i", 0.1414, 0.6513, 0.878], ["H", "2i", 0.2465, 0.5591, 0.9957], ["H", "2i", 0.2059, 0.133, 0.8475], ["H", "2i", 0.2139, 0.3059, 0.1354], ["H", "2i", 0.2776, 0.1591, 0.9697], ["H", "2i", 0.3216, 0.315, 0.3536], ["H", "2i", 0.4099, 0.877, 0.7103], ["H", "2i", 0.4499, 0.8736, 0.2583], ["H", "2i", 0.3584, 0.1834, 0.5648], ["H", "2i", 0.4699, 0.1946, 0.0781], ["H", "2i", 0.4832, 0.607, 0.727], ["Co", "1a", 0, 0, 0], ["C", "2i", 0.0771, 0.8368, 0.254], ["C", "2i", 0.123, 0.7494, 0.4697], ["C", "2i", 0.1978, 0.8045, 0.3573], ["C", "2i", 0.3869, 0.8314, 0.3451], ["C", "2i", 0.4024, 0.7505, 0.5545], ["C", "2i", 0.4912, 0.8014, 0.4439], ["C", "2i", 0.5012, 0.7263, 0.6652], ["O", "2i", 0.034, 0.6031, 0.7645], ["O", "2i", 0.1326, 0.9183, 0.1598], ["O", "2i", 0.0757, 0.2165, 0.7309], ["O", "2i", 0.1941, 0.6861, 0.9423], ["O", "2i", 0.2664, 0.059, 0.9228], ["O", "2i", 0.317, 0.3, 0.0629]], "relaxed_in": "r²SCAN+U+rVV10 (U = 2.3 eV on Co)", "starting_structure": "a measured one from the Crystallography Open Database"}, "values": {"curie_temperature_K": null}, "ground_state": {"method": "r²SCAN+U+rVV10", "program": "dft", "energy_above_hull_meV_per_atom": 95, "magnetic_order": "ferromagnetic", "kind_of_order_is_decided_in_this_method": false}, "notes_on_the_results": {"notes": ["They are fitted to E = −Σ J e·e over pairs of unit vectors, so a positive J favours parallel spins. There are 4 couplings, out to 11.4 Å, which take in those of longer bonds. The fit misses the energies by 0.00 meV per spin, where those energies span 0.01 meV per spin. The spins are Co 3.0 μB, by the orders' net moments.", "No coupling reaches 0.01 meV, so its spins are as good as free, and there are no values.", "The remaining notes are on the crystal's structure and ground state.", "Its volume ends 8% smaller than in the measured structure from which it began. The calculation leaves out thermal and zero-point expansion.", "The lowest calculated mixture of competing phases rests on the fitted energy of Co, with which that metal's compounds are usually off by 0.1 eV for each of its atoms, and seldom by over 0.3. Alloys and other metal-rich compounds of Co are left out in r²SCAN+U+rVV10, and one of them might lower the mixture.", "The magnetic order is undecided, since the lowest states are too close to rank with confidence."]}, "run_times": {"this_property": ["r²SCAN+U+rVV10 single point, 14 runs (114 atoms, spin-polarised): from 16 s (12 k-points) to 69 s (16 k-points) on 16 vCPUs, summing to 7.9 min."]}}